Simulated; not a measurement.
{"formula": "K3Sc3HfSe8", "space_group": "R-3m", "property": "band gap", "method": {"name": "HSE06, without phonons or spin–orbit coupling, but for the values that name the coupling", "program": "dft", "known_error": "In our tests on 150 semiconductors to which it gave 1 to 4 eV, HSE06 missed the measured gap by 0.3 eV on average, and was up to about 1 eV too narrow in ionic ones."}, "notes": ["The change that spin–orbit coupling makes to the gap is from HSE06 made self-consistent with it.", "In our tests on 16 gaps under 4 eV, HSE06 with the coupling was 0.2 eV narrower than measured on average, and it can be 1 eV narrower in an ionic crystal."], "values": {"band_gap_eV": 1.96, "gap_type": "direct", "valence_top_at": "Γ", "conduction_bottom_at": "Γ", "least_direct_gap_eV": 1.96, "band_gap_with_spin_orbit_eV": 1.79, "least_direct_gap_with_spin_orbit_eV": 1.79}, "structure": {"cell": {"a": 7.808, "c": 22.969}, "sites": [["K", "9d", 0.5, 0, 0.5], ["Sc", "9e", 0.5, 0, 0], ["Hf", "3a", 0, 0, 0], ["Se", "6c", 0, 0, 0.2679], ["Se", "18h", 0.1653, 0.8347, 0.0654]], "relaxed_in": "r²SCAN+rVV10", "starting_structure": "a calculated one from the Alexandria database"}, "ground_state": {"method": "r²SCAN+rVV10", "program": "dft", "energy_above_hull_meV_per_atom": 1, "band_gap_eV": 1.44, "band_gap_with_spin_orbit_eV": 1.28, "magnetic_order": "none"}, "run_times": {"this_property": ["HSE06 single point with band energies (15 atoms, 50 k-points, bands at 2 k-points): 67 s on 16 vCPUs (Intel Xeon).", "HSE06 single point (15 atoms, 16 k-points): 20 s on 16 vCPUs (Intel Xeon).", "HSE06+SOC single point (15 atoms, 16 k-points): 3.5 min on 16 vCPUs (Intel Xeon).", "Together these used 80 vCPU-minutes."]}}